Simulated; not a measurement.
{"formula": "Tl2SeO3", "space_group": "C2/m", "property": "effective masses", "method": {"name": "r²SCAN+rVV10 without spin–orbit coupling or phonons, as the bare bands' conductivity masses, averaged over each edge's carriers at 300 K", "program": "The DFT code and BoltzTraP2 26.3.1", "known_error": "In our tests against HSE06 with spin–orbit coupling, r²SCAN's mean masses were 8% off for the electrons of 12 semiconductors and 13% off for the holes of nine, which were mostly too light."}, "notes": ["The layers lie in the bc plane.", "A carrier's mass is the harmonic mean over directions.", "The distance to the next band is the least at one k-point, among the states within 0.1 eV of the edge.", "Spin–orbit coupling on its heavy atoms can change the masses markedly.", "Coordinates of k are in the reciprocal axes of the conventional cell.", "The remaining notes are on the crystal's structure and ground state.", "The gap in r²SCAN+rVV10 is typically 20 to 30% too narrow, by our tests.", "With spin–orbit coupling a gap in r²SCAN+rVV10 is usually too narrow, so it needn't be nearer the real one than the gap without."], "structure": {"cell": {"a": 12.02, "b": 5.84, "c": 7.246, "beta": 107.17}, "sites": [["Tl", "4i", 0.0236, 0, 0.2321], ["Tl", "4i", 0.3561, 0, 0.1821], ["Se", "4i", 0.294, 0, 0.6746], ["O", "4i", 0.1484, 0, 0.5704], ["O", "8j", 0.1855, 0.2749, 0.1675]], "relaxed_in": "r²SCAN+rVV10", "starting_structure": "a calculated one from the Alexandria database"}, "values": {"electron_mass_mₑ": 0.6, "electron_masses_by_direction_mₑ": {"normal to the ab plane": 0.37, "along b": 0.75, "along a": 1.1}, "electron_mass_within_layers_mₑ": 0.52, "electron_density_of_states_mass_mₑ": 0.99, "effective_density_of_conduction_states_at_300_K_per_cm3": 2.5e+19, "conduction_bottom_at": "near k = (0.98, 0.15, 0)", "distance_to_the_next_conduction_band_eV": 0.17, "hole_mass_mₑ": 1.5, "hole_masses_by_direction_mₑ": {"at 10° from c": 0.8, "at 10° from the normal to the bc plane": 2.1, "along b": 3.2}, "hole_mass_within_layers_mₑ": 1.3, "hole_density_of_states_mass_mₑ": 1.8, "effective_density_of_valence_states_at_300_K_per_cm3": 6.2e+19, "valence_top_at": "Γ", "distance_to_the_next_valence_band_eV": 0.31}, "ground_state": {"method": "r²SCAN+rVV10", "program": "dft", "energy_above_hull_meV_per_atom": 14, "magnetic_order": "none"}, "notes_on_the_results": {"notes": ["The remaining notes are on the crystal's structure and ground state.", "The crystal's relaxation began in space group P-1 with 12 atoms in the primitive cell, and ended within 0.03 Å of the higher symmetry of space group C2/m.", "The crystal lies 14 meV per atom above another structure of this formula, one from OQMD in space group P2_1/c."]}, "run_times": {"this_property": ["r²SCAN+rVV10 single point with band energies, 5 runs (12 atoms, 48 k-points): from 11 s to 18 s (both of those: bands at 320 k-points) on 16 vCPUs, summing to 72 s.", "r²SCAN+rVV10 single point with band energies (12 atoms, 48 k-points, bands at 1 k-point): 13 s on 4 vCPUs (Intel Xeon).", "BoltzTraP2, band interpolation and Boltzmann transport (12 atoms, 4 bands, 620 irreducible k-points): 8 s on 4 vCPUs (AMD EPYC).", "Together these used 21 vCPU-minutes."]}}